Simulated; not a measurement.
{"formula": "Na11Zn2O8", "space_group": "Pmm2", "property": "band gap", "method": {"name": "HSE06, without phonons or spin–orbit coupling", "program": "dft", "known_error": "We have no test on such magnets, and in our tests on 44 magnetic insulators of 3d metals HSE06 missed the measured gap by 0.7 eV on average."}, "notes": ["The least direct gap is taken within one spin.", "HSE06's band edges were sought on its k-mesh, at points where the ground state's bands lie at or near their edges, and where its own levels pointed to a narrower gap. So a place that symmetry doesn't fix is usually taken from those bands, and is only rough.", "Coordinates of k are in the reciprocal axes of the conventional cell.", "The remaining notes are on the crystal's structure and ground state.", "Without a U, r²SCAN can turn an insulating oxide or halide with moments into a metal.", "r²SCAN can give a metal moments that are too large, or that the real one lacks, and can choose the wrong order."], "caution": "The crystal's structure or ground state is in some doubt; see the notes after the results.", "structure": {"cell": {"a": 7.303, "b": 7.359, "c": 5.379}, "sites": [["Na", "1a", 0, 0, 0], ["Na", "1a", 0, 0, 0.4926], ["Na", "1d", 0.5, 0.5, 0.6741], ["Na", "4i", 0.2389, 0.3001, 0.0887], ["Na", "4i", 0.2888, 0.2098, 0.5785], ["Zn", "1b", 0, 0.5, 0.5939], ["Zn", "1c", 0.5, 0, 0.0695], ["O", "2e", 0.2564, 0, 0.2613], ["O", "2f", 0.2357, 0.5, 0.428], ["O", "2g", 0, 0.2582, 0.7683], ["O", "2h", 0.5, 0.2308, 0.8794]], "relaxed_in": "r²SCAN", "starting_structure": "a calculated one from the Open Quantum Materials Database"}, "values": {"band_gap_eV": 0.48, "gap_type": "indirect, but nearly direct", "valence_top_at": "zone-boundary point k = (0.5, 0, 0)", "conduction_bottom_at": "near k = (0, 0, 0.33)", "least_direct_gap_eV": 0.51, "least_direct_gap_at": "near k = (0, 0, 0.33)", "sizes_of_the_largest_moments_within_atomic_spheres_μB": {"O": 0.22, "Zn": 0.11}}, "ground_state": {"method": "r²SCAN", "program": "dft", "energy_above_hull_meV_per_atom": 61, "band_gap_eV": 0.0, "magnetic_order": "ferromagnetic"}, "notes_on_the_results": {"notes": ["Both edges belong to the minority spin.", "The remaining notes are on the crystal's structure and ground state.", "The ground state's Fermi level lies about 0.1 eV below a gap of about 2.1 eV, with 1 hole between them for every 21 atoms. A functional without exact exchange, or a high symmetry, can spread out a carrier that the real crystal traps."]}, "run_times": {"this_property": ["HSE06 single point with band energies, 2 runs (21 atoms, 54 k-points, spin-polarised): 1.9 min (bands at 9 k-points) and 2.1 min (bands at 5 k-points) on 16 vCPUs (Intel Xeon)."]}}